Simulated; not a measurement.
{"formula": "RbKMg2As2", "space_group": "P4mm", "property": "refractive index and optical absorption", "method": {"name": "r²SCAN+rVV10 by independent particles, moved to HSE06's gap, without excitons, local fields, phonons or spin–orbit coupling", "program": "dft", "known_error": "In our tests on 54 crystals with direct gaps over 1.2 eV, it missed the refractive index measured below the gap by 3% on average, while Abbe numbers were about a quarter too high, and absorption near the edge was often only half the measured."}, "notes": ["The onsets share the error of HSE06's gap. In our tests on 150 semiconductors to which it gave 1 to 4 eV, HSE06 missed the measured gap by 0.3 eV on average, and was up to about 1 eV too narrow in ionic ones.", "The remaining notes are on the crystal's structure and ground state.", "The gap in r²SCAN+rVV10 is typically 20 to 30% too narrow, by our tests."], "caution": "Some of these results are doubtful; see the notes after them.", "values": {"refractive_index_at_long_wavelengths": 2.52, "electronic_permittivity": 6.36, "refractive_index_at_589_nm": 2.89, "refractive_index_at_589_nm_by_polarisation": {"across c": 2.93, "along c": 2.81}, "birefringence_at_long_wavelengths": 0.04, "birefringence_at_589_nm": 0.118, "abbe_number": null, "onset_of_direct_absorption_at_1_per_μm_eV": 2.02, "onset_above_band_gap_eV": 0.12, "onset_of_direct_absorption_at_10_per_μm_eV": 3.03, "direct_absorption_at_589_nm_per_μm": 1.7, "efficiency_of_an_ideal_solar_cell_0.5_μm_thick_by_direct_absorption_percent": 20.2}, "structure": {"cell": {"a": 4.559, "c": 7.889}, "sites": [["Rb", "1a", 0, 0, 0], ["K", "1b", 0.5, 0.5, 0.2835], ["Mg", "2c", 0.5, 0, 0.6352], ["As", "1a", 0, 0, 0.4488], ["As", "1b", 0.5, 0.5, 0.8203]], "relaxed_in": "r²SCAN+rVV10", "starting_structure": "a calculated one from the Open Quantum Materials Database"}, "ground_state": {"method": "r²SCAN+rVV10", "program": "dft", "energy_above_hull_meV_per_atom": 3, "magnetic_order": "none"}, "notes_on_the_results": {"notes": ["Every transition is moved up by 0.22 eV, which makes the least direct gap 1.97 eV, as in HSE06. The band gap in HSE06 is 1.90 eV, and without phonons nothing is absorbed between the two.", "The transition across r²SCAN+rVV10's least direct gap, at Γ, is allowed: its Kane energy 2|p|²/m is 5.83 eV, as a mean over polarisations (8.8 across c and 0.00 along c). That is summed over the 2 transitions within about 0.03 eV of the lowest.", "Some polarisation reaches 1 per μm at 2.00 eV, and at 2.44 eV all of them do, a spread of 0.44 eV. By axis, it is first reached at 2.00 eV across c and 2.44 eV along c.", "Up to 9 eV, the mean ε₂, smoothed by 0.1 eV, has peaks of 14 at 4.1 eV and 12 at 4.7 eV.", "Light of 589 nm lies above the direct gap, so the index there is the real part of a complex one, which we haven't tested and which can change fast with the wavelength. The mean index rises by 0.2569 from 656 to 486 nm, for an Abbe number of 7.4, which doesn't count, since the crystal absorbs at or near those wavelengths.", "Sunlight (AM1.5G) offers 16.9 mA/cm² above the band gap of 1.90 eV, of which a film 500 nm thick on a mirror, with no reflection at its front, absorbs 13.7 by direct transitions. With only the radiative loss of a perfect absorber with that gap, a film's efficiency would be 20.2%.", "Spin–orbit coupling, which is left out, narrows the band gap by 0.08 eV, and may move the onsets by as much."]}, "run_times": {"this_property": ["HSE06 single point with band energies (6 atoms, 75 k-points, bands at 1 k-point): 6 s on 16 vCPUs (AMD EPYC).", "r²SCAN+rVV10 single point with independent-particle optics (6 atoms, 100 k-points, 50-point k-mesh for the optics, 64 bands, k·p interpolation between the k-points): 31 s on 4 vCPUs (Intel Xeon).", "r²SCAN+rVV10 single point with independent-particle optics (6 atoms, 100 k-points, 1 k-point for the optics, 12 empty bands): 16 s on 4 vCPUs (AMD EPYC).", "Together these used 4.7 vCPU-minutes."]}}